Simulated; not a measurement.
{"formula": "NiCo2Te6", "space_group": "P-31m", "property": "electric field gradients and quadrupole couplings", "method": {"name": "r²SCAN+rVV10", "program": "our DFT code", "known_error": "In our tests on 74 crystals, 83 quadrupole couplings of various elements lay typically 10% from the measured ones, and within 25% four times in five, though small ones can be far off."}, "notes": ["The gradients are for atoms at rest. Vzz is the tensor's principal value of largest size. A coupling is the size of eQVzz/h, for the isotope's tabulated quadrupole moment Q (Stone, IAEA, INDC(NDS)-0833, 2021).", "Spin–orbit coupling is left out, which can move the gradients at and beside Te. In our tests it moved some heavy elements' by next to nothing, and Bi's in Bi₂Se₃ by over half.", "The gradient at Ni is less sure than the known error says. In our repeats of gradients over 0.3 × 10²¹ V/m² that passed our other checks, our DFT code's and VASP's sizes differed by over a quarter at 17 of 48 sites of Ni and 12 of 44 of Ir, against 4% of all others."], "caution": "Some of these results are doubtful; see the notes after them.", "values": {"sites": {"Ni": {"Vzz_1e21_V_per_m2": 1.35, "asymmetry": 0.0, "isotope": "61Ni", "quadrupole_coupling_size_MHz": 5.3, "highest_NQR_line_MHz": 2.65}, "Co": {"Vzz_1e21_V_per_m2": 2.03, "asymmetry": 0.0, "Vzz_axis": "along c", "isotope": "59Co", "quadrupole_coupling_size_MHz": 20.6, "highest_NQR_line_MHz": 4.42}, "Te": {"Vzz_1e21_V_per_m2": 12.4, "asymmetry": 0.25}}}, "structure": {"cell": {"a": 6.573, "c": 5.424}, "sites": [["Ni", "1a", 0, 0, 0], ["Co", "2c", "1/3", "2/3", 0], ["Te", "6k", 0.3374, 0, 0.239]], "relaxed_in": "r²SCAN+rVV10", "starting_structure": "a calculated one from the Alexandria database"}, "ground_state": {"method": "r²SCAN+rVV10", "program": "our DFT code", "energy_above_hull_meV_per_atom": 5, "magnetic_order": "none"}, "notes_on_the_results": {"notes": ["By Löwdin's projections, Co's d orbitals hold 8.00 electrons, and dxy + dx²−y² − (dxz + dyz)/2 − dz² is +0.02, with z along the axis of Vzz. These counts move charge from anions to cations, so they compare only between sites with like neighbours, and to about 0.03 electron. A positive imbalance makes Vzz more positive, but uneven p orbitals, which aren't counted, often outweigh it.", "At Ni and Te, a coarser mesh of k-points may change the gradient by up to a quarter, or by 0.04 × 10²¹ V/m² where it is small."]}, "run_times": {"this_property": ["Our DFT code, r²SCAN+rVV10 single point with electric field gradients, 2 runs (9 atoms): 17 s (1,200 k-points) and 27 s (2,535 k-points) on 16 vCPUs (AMD EPYC).", "Our DFT code, r²SCAN+rVV10 single point (9 atoms, 576 k-points): 14 s on 16 vCPUs (AMD EPYC).", "Together these used 15 vCPU-minutes."]}}